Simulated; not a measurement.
{"formula": "RbV3O8", "space_group": "P2_1/m", "property": "Seebeck coefficient against doping and temperature", "of": {"carriers": "holes"}, "method": {"name": "Boltzmann equation at a constant relaxation time, on HSE06's bands with spin–orbit coupling, as our own script fitted them to its levels and r²SCAN's", "program": "The DFT code and BoltzTraP2 26.3.1", "known_error": "In our only tests with gaps over 1 eV in r²SCAN, on three oxides and TiCoSb, whose gaps reach 2.2 eV, it fell short of all 14 measured coefficients, typically by a third."}, "notes": ["BoltzTraP2 interpolated the bands from 137 k-points that symmetry leaves distinct, and misses further points near the edges by about 2 meV.", "Each mass is that of one parabolic band with as many holes and the same conductivity or Seebeck coefficient.", "While one sign of carrier conducts, the coefficient depends on how the relaxation time changes with energy, and not on its length. The second set of values has scattering in proportion to the density of states, which in doped crystals missed measurements by more, nearly always falling short, and sometimes had the wrong sign.", "Doping only moves the Fermi level in the static crystal's bands, which is crude at 10²¹ per cm³. Phonon drag and polarons are left out, and whether the crystal can be so doped or so heated isn't calculated.", "The remaining notes are on the crystal's structure and ground state.", "In our tests on thirteen oxides of pentavalent V, the gap in r²SCAN was from 13% narrower than the measured one to 30% wider, and more often wider."], "caution": "Some of these results are doubtful; see the notes after them.", "structure": {"cell": {"a": 5.01, "b": 8.426, "c": 7.934, "beta": 97.01}, "sites": [["Rb", "2e", 0.0571, 0.25, 0.4391], ["V", "2e", 0.0768, 0.25, 0.9296], ["V", "4f", 0.4386, 0.5548, 0.1814], ["O", "2e", 0.4189, 0.25, 0.749], ["O", "2e", 0.8871, 0.25, 0.0759], ["O", "4f", 0.1138, 0.6006, 0.2237], ["O", "4f", 0.3186, 0.088, 0.9949], ["O", "4f", 0.435, 0.5627, 0.6729]], "relaxed_in": "r²SCAN", "starting_structure": "a calculated one from the Materials Project"}, "values": {"net_doping_per_cm3": [1e+18, 1e+19, 1e+20, 1e+21], "seebeck_coefficient_microvolt_per_K": {"300 K": [781, 582, 384, 183], "600 K": [817, 618, 419, 218], "900 K": [844, 646, 447, 248]}, "seebeck_coefficient_with_scattering_by_density_of_states_microvolt_per_K": {"300 K": [756, 558, 362, 174], "600 K": [814, 616, 418, 219], "900 K": [851, 653, 454, 256]}, "seebeck_coefficient_by_axis_microvolt_per_K": {"best conducting": {"300 K": [797, 598, 399, 192], "600 K": [813, 614, 415, 211], "900 K": [830, 631, 432, 231]}, "second": {"300 K": [759, 561, 363, 170], "600 K": [827, 629, 431, 234], "900 K": [870, 672, 474, 277]}, "third": {"300 K": [692, 493, 296, 110], "600 K": [797, 599, 402, 217], "900 K": [879, 681, 483, 294]}}, "conductivity_over_relaxation_time_1e18_per_ohm_m_s": {"300 K": [0.0033, 0.033, 0.33, 3.3], "600 K": [0.0028, 0.028, 0.28, 2.7], "900 K": [0.0024, 0.024, 0.24, 2.3]}, "conductivity_over_relaxation_time_by_axis_1e18_per_ohm_m_s": {"best conducting": {"300 K": [0.0063, 0.063, 0.64, 6.8], "600 K": [0.0058, 0.058, 0.57, 5.6], "900 K": [0.0047, 0.047, 0.47, 4.5]}, "second": {"300 K": [0.003, 0.03, 0.3, 2.8], "600 K": [0.0025, 0.025, 0.25, 2.4], "900 K": [0.0023, 0.023, 0.23, 2.3]}, "third": {"300 K": [0.00044, 0.0044, 0.042, 0.28], "600 K": [0.00024, 0.0024, 0.024, 0.21], "900 K": [0.00021, 0.0021, 0.021, 0.21]}}, "fermi_level_below_the_valence_band_top_eV": {"300 K": [-0.17, -0.11, -0.05, 0.02], "600 K": [-0.39, -0.27, -0.15, -0.02], "900 K": [-0.62, -0.45, -0.27, -0.08]}, "conductivity_mass_in_electron_masses": {"300 K": [8.7, 8.7, 8.6, 8.5], "600 K": [9.9, 9.9, 10, 10], "900 K": [12, 12, 12, 12]}, "seebeck_mass_in_electron_masses": {"300 K": [9.2, 9.2, 9.2, 8.3], "600 K": [6.1, 6.1, 6.1, 5.6], "900 K": [5.0, 5.0, 5.0, 4.8]}, "highest_power_factor_over_relaxation_time_1e10_W_per_m_K2_s": {"300 K": 11, "600 K": 13, "900 K": 14}, "doping_at_that_power_factor_per_cm3": {"300 K": 1e+21, "600 K": 1e+21, "900 K": 1e+21}, "seebeck_coefficient_at_that_power_factor_microvolt_per_K": {"300 K": 183, "600 K": 218, "900 K": 248}, "gap_of_these_bands_eV": 3.46}, "ground_state": {"method": "r²SCAN", "program": "dft", "energy_above_hull_meV_per_atom": 0, "magnetic_order": "none"}, "notes_on_the_results": {"notes": ["The holes are so heavy that they may hop rather than move in bands, which the calculation assumes.", "The bands are r²SCAN's, corrected by a fit to HSE06's own levels at 37 k-points. Near the edges the fit misses a point that is left out of it by about 8 meV, on average.", "The bands have a gap of 3.46 eV, against a gap of 2.31 eV in r²SCAN with spin–orbit coupling.", "Within 0.3 eV of their top, the valence bands have maxima at Γ (one valley), at the zone-boundary point k = (0, 0.5, 0) (one valley, 0.05 eV lower), at the zone-boundary point k = (0.5, 0, −0.5) (one valley, 0.23 eV lower) and at a point near k = (0.26, 0.5, −0.21) (2 valleys, 0.30 eV lower). Here k is in the reciprocal axes of the conventional cell. Near the valence band's top the fit misses one of HSE06's own levels by 26 meV, so a valley there may be only the fit's, and the holes' masses and coefficients may be well off. Valleys with a barrier of under 15 meV between them count as one.", "The values without an axis are for grains of all orientations side by side. In so low a symmetry the axes are the conductivity's principal ones, which are found anew at each doping and temperature. It can conduct under 5% as well along the third as it does at best, so the coefficient there is of little use.", "The highest power factor is sought among the dopings of 10¹⁷ to 10²¹ per cm³ that give the coefficient the carriers' own sign, and leave the Fermi level within 0.5 eV of the gap. At 300, 600 and 900 K it is still rising at one of those limits.", "The remaining notes are on the crystal's structure and ground state.", "Learned potentials relaxed some other structures of this formula and put them higher, and DFT didn't calculate them, so one may still be lower."]}, "run_times": {"this_property": ["r²SCAN+SOC single point with band energies, 5 runs (24 atoms, 36 k-points): from 18 s (bands at 7 k-points) to 82 s (bands at 56 k-points) on 16 vCPUs (Intel Xeon), summing to 3.7 min.", "Gaussian-process model of a hybrid's correction to the bands, 3 runs: 2 s each on 4 vCPUs (Intel Xeon), summing to 6 s.", "HSE06+SOC single point with band energies, 3 runs (24 atoms, 12 k-points, light settings): from 2.0 min (bands at 12 k-points) to 2.3 min (bands at 9 k-points) on 32 vCPUs (Intel Xeon), summing to 6.4 min.", "BoltzTraP2, band interpolation and Boltzmann transport (24 atoms, 18 bands, 137 irreducible k-points): 5 s on 4 vCPUs (Intel Xeon).", "BoltzTraP2, band interpolation and search for valleys (24 atoms, 18 bands, 137 irreducible k-points): 2 s on 4 vCPUs (Intel Xeon).", "Together these used 4.4 vCPU-hours."]}}